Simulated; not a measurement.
{"formula": "Ti2As", "space_group": "I4/mmm", "property": "relaxed structure and formation energy", "method": {"name": "r²SCAN", "program": "dft", "known_error": "On compounds other than oxides and halides in our tests, it missed measured formation enthalpies by 0.06 eV per atom and volumes by 1.6% on average. Its competing phases and elements may have used any of our builds. Put on one zero, their energies agreed within 0.13 meV per atom in nine of ten, but about one magnetic run in fifty ended in another state."}, "notes": ["A learned potential took the relaxation's first steps, and DFT finished it. No distortion of lower symmetry was looked for, except any that an order of spins or orbitals brings, so the crystal may be unstable against one.", "The hull is built from a list of measured and predicted phases of these elements, in the same method. Most of those were relaxed by a learned potential and then loosely by DFT, which in a few left the potential's cell as it was.", "In our tests the cohesive energies of 22 transition metals missed by 0.4 eV per atom on average, and a compound carries its elements' errors in proportion.", "The states at the Fermi level are averaged over about 0.1 eV.", "A label such as Ti1 counts that element's sites, in the structure's order.", "The formation energy is relative to ω-Ti (lower in r²SCAN than its usual form) and black As (not its usual form)."], "values": {"formation_energy_eV_per_atom": -0.933, "energy_above_hull_meV_per_atom": 5, "cohesive_energy_eV_per_atom": 5.01, "band_gap_eV": 0.0, "states_at_fermi_level_per_eV_per_atom": 0.6, "unenhanced_sommerfeld_coefficient_mJ_per_K2_per_mol_of_atoms": 1.42, "density_g_per_cm3": 5.94, "volume_Å3_per_atom": 15.9, "magnetic_order": "none", "dimensions_of_bonding": 3, "is_polar": false, "nearest_neighbours_Å": {"Ti–Ti": 2.6, "Ti–As": 2.61}, "neighbours": {"Ti1": "8 Ti (4 at 2.60 and 4 at 3.12 Å) and 4 As at 2.67 Å", "Ti2": "5 As (1 at 2.61 and 4 at 2.66 Å) and 8 Ti (4 at 3.12 and 4 at 3.29 Å)", "As": "9 Ti (1 at 2.61, 4 at 2.66 and 4 at 2.67 Å)"}, "lowest_mixture_of_other_formulas": [{"formula": "Ti12As7", "space_group": "P-6", "share_of_atoms": 0.704, "formation_energy_eV_per_atom": -0.997, "structure_is_from": "our own calculations"}, {"formula": "Ti3As", "space_group": "P4_2/n", "share_of_atoms": 0.296, "formation_energy_eV_per_atom": -0.739, "structure_is_from": "the Materials Project"}], "energy_above_that_mixture_meV_per_atom": -12}, "structure": {"cell": {"a": 3.67, "c": 14.163}, "sites": [["Ti", "4c", 0, 0.5, 0], ["Ti", "4e", 0, 0, 0.1784], ["As", "4e", 0, 0, 0.3626]], "relaxed_in": "r²SCAN", "before_relaxation": {"source": "a calculated one, made by putting other elements into a structure from the Materials Project or the Crystallography Open Database and relaxing it with the learned potential PET-OMat", "space_group": "I4/mmm", "cell": {"a": 3.68, "c": 14.236}, "sites": [["Ti", "4c", 0, 0.5, 0], ["Ti", "4e", 0, 0, 0.1783], ["As", "4e", 0, 0, 0.3623]]}}, "notes_on_the_results": {"notes": ["Through its 4 As, Ti1 shares edges with 10 Ti, and corners with 12 Ti (Ti–As–Ti 129 to 137°). Through its 5 As, Ti2 shares edges with 12 Ti, and corners with 16 Ti (Ti–As–Ti 129 to 155°).", "The crystal lies 5 meV per atom above another structure of this formula, one from OQMD in space group Pnma. That structure has a formation energy of −0.938 eV per atom and 15.9 Å³ per atom, and is listed with 12 atoms in its primitive cell. On its own mesh of k-points, that structure's gap is zero in r²SCAN.", "The relaxed crystal is itself among the listed phases, one built by analogy with a form of Ti₂Sb.", "No state is clearly lower than this one, of those found from nine collinear starts."]}, "run_times": {"relaxation_and_ground_state": ["The learned potential PET-MAD, first guess at the structure, which DFT may not use (6 atoms): 23 s on 4 vCPUs (AMD EPYC).", "r²SCAN single point, 14 runs: from 3 s (6 atoms, 392 k-points, light settings) to 26 s (12 atoms, 200 k-points, spin-polarised, light settings) on 4 vCPUs, summing to 2.5 min.", "r²SCAN single point (12 atoms, 288 k-points, spin-polarised, light settings): 31 s on 16 vCPUs (AMD EPYC).", "r²SCAN single point (12 atoms, 588 k-points, spin-polarised): 4 s on one H100 GPU.", "r²SCAN relaxation (6 atoms, 400 k-points, 5 steps): 16 s on 4 vCPUs (Intel Xeon Platinum 8375C).", "r²SCAN single point with band energies (6 atoms, 512 k-points, bands at 223 k-points): 9 s on 4 vCPUs (AMD EPYC 9R45).", "Together these used 21 vCPU-minutes and 4 s of an H100."]}}